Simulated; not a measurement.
{"formula": "Rb2TeF7", "space_group": "C2/c", "property": "effective masses", "method": {"name": "r²SCAN without spin–orbit coupling or phonons, as the bare bands' conductivity masses, averaged over each edge's carriers at 300 K", "program": "The DFT code and BoltzTraP2 26.3.1"}, "notes": ["A carrier's mass is the harmonic mean over directions.", "The distance to the next band is the least at one k-point, among the states within 0.1 eV of the edge.", "The moments are held in their order, which a real crystal may have lost at 300 K. Another order, even of nearly the same energy, can halve or double a heavy mass.", "Coordinates of k are in the reciprocal axes of the conventional cell.", "The remaining notes are on the crystal's structure and ground state.", "r²SCAN can choose the wrong magnetic order, or give one to a crystal that really has none."], "caution": "Some of these results are doubtful; see the notes after them.", "structure": {"cell": {"a": 14.412, "b": 6.815, "c": 9.241, "beta": 130.95}, "sites": [["Rb", "8f", 0.1743, 0.0338, 0.2527], ["Te", "4e", 0, 0.5611, 0.25], ["F", "4e", 0, 0.8558, 0.25], ["F", "8f", 0.0779, 0.3663, 0.0172], ["F", "8f", 0.1081, 0.3138, 0.4084], ["F", "8f", 0.1595, 0.3771, 0.8166]], "relaxed_in": "r²SCAN", "starting_structure": "a calculated one from the Alexandria database"}, "values": {"electron_mass_mₑ": 14, "electron_masses_by_direction_mₑ": {"along b": 7.0, "at 17° from the normal to the bc plane": 28, "at 17° from c": 33}, "electron_density_of_states_mass_mₑ": 12, "effective_density_of_conduction_states_at_300_K_per_cm3": 1e+21, "conduction_bottom_at": "Γ", "distance_to_the_next_conduction_band_of_its_spin_eV": 4.24, "hole_mass_mₑ": 14, "hole_masses_by_direction_mₑ": {"along b": 7.1, "at 18° from the normal to the bc plane": 23, "at 18° from c": 32}, "hole_density_of_states_mass_mₑ": 17, "effective_density_of_valence_states_at_300_K_per_cm3": 1.8e+21, "valence_top_at": "near k = (0.07, 0.62, −0.03)", "distance_to_the_next_valence_band_of_its_spin_eV": 2.37}, "ground_state": {"method": "r²SCAN", "program": "dft", "energy_above_hull_meV_per_atom": 43, "magnetic_order": "antiferromagnetic"}, "notes_on_the_results": {"notes": ["The gap of these bands, 0.68 eV, is well under HSE06's, 1.58, so their edges may be other states than the real ones, or have other shapes.", "The remaining notes are on the crystal's structure and ground state.", "The crystal's relaxation moved far from the starting structure.", "Where a spin is spread over several atoms, as here, the gap in r²SCAN was typically about half of HSE06's in our tests.", "By the formula's charges, its Te has a partly filled s shell, so in the real crystal those ions may split into two valences, and have no moments. In our tests the lowest forms of BaBiO₃, SrBiO₃ and BiO₂ had two Bi sites and no moments."], "on_the_method": {"known_error": "We have no test on magnets or on bands as narrow as its electrons' and holes', whose masses depend strongly on the functional, and whose real carriers often hop as small polarons."}}, "run_times": {"this_property": ["r²SCAN single point with band energies, 5 runs (20 atoms, 135 k-points, spin-polarised): from 49 s (bands at 1 k-point) to 5.8 min (bands at 320 k-points) on 16 vCPUs (Intel Xeon), summing to 13 min.", "BoltzTraP2, band interpolation and Boltzmann transport (20 atoms, 4 bands, 300 irreducible k-points): 2 s on 4 vCPUs (AMD EPYC).", "Together these used 3.5 vCPU-hours."]}}